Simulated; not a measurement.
{"formula": "BaLa2ZnS5", "space_group": "I4/mcm", "property": "point defect", "of": {"defect": "S vacancy", "site": ["S", "4c", 0, 0, 0]}, "method": {"name": "HSE06 supercell at one k-point, with the atoms held where r²SCAN left them after a search in PBEsol, and corrected for its size", "program": "VASP 6.6.1, with our DFT code for the band gap and the permittivities, and pydefect 0.10.1 for the correction", "known_error": "Seven anion vacancies' levels were 0.5 eV from measured ones on average."}, "notes": ["The remaining notes are on the crystal's structure and ground state.", "The gap in r²SCAN is typically 20 to 30% too narrow, by our tests."], "caution": "Some of these results are doubtful; see the notes after them.", "values": {"host_band_gap_eV": 2.33, "stable_charges": [2, 1, 0], "further_charges_may_be_stable": true, "transition_levels": [{"charges": "+2/+1", "above_valence_band_eV": 2.2, "below_conduction_band_eV": 0.13}, {"charges": "+1/0", "above_valence_band_eV": null, "below_conduction_band_eV": null}]}, "structure": {"cell": {"a": 8.009, "c": 13.671}, "sites": [["Ba", "4a", 0, 0, 0.25], ["La", "8h", 0.1632, 0.6632, 0], ["Zn", "4b", 0, 0.5, 0.25], ["S", "4c", 0, 0, 0], ["S", "16l", 0.1495, 0.6495, 0.3633]], "relaxed_in": "r²SCAN", "starting_structure": "a measured one from the Crystallography Open Database"}, "ground_state": {"method": "r²SCAN", "program": "our DFT code", "energy_above_hull_meV_per_atom": 0, "magnetic_order": "none"}, "notes_on_the_results": {"notes": ["Charges from +2 to 0 were calculated, in a supercell of 72 atoms whose images lie 11.3 Å apart. There, at one mean-value k-point, away from Γ, VASP relaxed six defect structures with PBEsol, and then, with r²SCAN, the best at each charge that the defect held. A relaxation stops, often at its first step in the second functional, once it is predicted to gain under 4 meV more in the first or 8 meV in the second, and that gain is counted. One that runs out of steps may have up to 50 meV left. The size correction (after Kumagai and Oba) uses a static permittivity of 20 to 22 by axis. Of two sites it is on the one that is lowest at a charge of +2, by 0.82 eV in PBEsol. Its other charges were started only there, and on another site its levels may differ.", "VASP then ran HSE06 on three of the defect's structures and on the perfect cell, with the atoms held. Those are the states that were stable in r²SCAN or might become so, and the hybrid hasn't tested any other charge. The valence-band top is the perfect cell's highest level, moved by r²SCAN's step from its k-point to the true top, and the gap of 2.3 eV is HSE06's by our DFT code.", "As the Fermi level rises through the gap, the defect's charge goes from +2 to +1, then 0. (+2/+1) lies 2.20 eV above the valence-band top and 0.13 eV below the conduction-band bottom. (+1/0) isn't settled: at a charge of 0, a further electron may well be held like the one before it, but this method can't show by how much. It isn't known whether the defect can turn negative.", "Counting from the valence-band top, the study from r²SCAN's energies, in the same gap, has (+2/+1) at 2.16 eV; (+1/0) not settled.", "At a charge of +2, its 4 nearest La (at first 3.00 Å away) move about 0.2 Å outwards, its 2 nearest Ba (at first 3.42 Å away) move about 0.15 Å outwards, and its 8 nearest S (at first 3.58 Å away) move about 0.2 Å inwards. At a charge of +1, with one unpaired electron and 79% of the atoms' spin on eight La, its 4 nearest La (at first 3.00 Å away) move about 0.2 Å outwards, its 2 nearest Ba (at first 3.42 Å away) move about 0.15 Å outwards, and its 8 nearest S (at first 3.58 Å away) move about 0.2 Å inwards.", "Much of the conduction-band bottom lies on La, whose 4f levels r²SCAN misplaces, so the defect's levels are less sure than usual.", "These further numbers aren't settled. By HSE06's own states, at +2, +1 and 0, (+1/0) lies 0.21 eV inside the conduction band. The energy of so spread an electron depends on the cell. At its one k-point, the perfect crystal's lowest empty level lies 0.34 eV above the conduction-band bottom, and the electron gains up to 0.07 eV by exchange with itself."]}, "run_times": {"this_property": ["Our DFT code, r²SCAN single point (18 atoms, 3×3×3 k-mesh): 11 s on 4 vCPUs (AMD EPYC).", "Our DFT code, HSE06 single point with band energies (18 atoms, 3×3×3 k-mesh, bands at 1 k-point): 1.8 min on 16 vCPUs (AMD EPYC).", "Our DFT code, r²SCAN single point with band energies (18 atoms, 75 k-points, bands at 4 k-points): 19 s on 4 vCPUs (AMD EPYC).", "Our DFT code, r²SCAN DFPT Γ-point phonons, permittivity and Born charges with their ground state (18 atoms, 32 k-points, further k-points of its own for the field's response): 43 s on 16 vCPUs (AMD EPYC).", "pydefect, finite-size charge corrections, 9 runs: 2 to 3 s each on 4 vCPUs, summing to 23 s.", "Its runs, timed or not, include those on the perfect crystal, and the semilocal search for the defect's structures."]}}